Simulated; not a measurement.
{"formula": "La2NiRh3Ge4", "space_group": "P-4m2", "property": "electric field gradients and quadrupole couplings", "method": {"name": "r²SCAN", "program": "our DFT code", "known_error": "In our tests on 74 crystals, none a known magnet or with a U, 83 quadrupole couplings lay typically 10% from the measured ones, but small ones can be far off, and in four salts with nearly degenerate d orbitals Fe's Mössbauer splittings were mostly 1.6 to 3 times too large."}, "notes": ["The gradients are for atoms at rest. Vzz is the tensor's principal value of largest size. A coupling is the size of eQVzz/h, for the isotope's tabulated quadrupole moment Q (Stone, IAEA, INDC(NDS)-0833, 2021). A site's number counts its element's sites in the structure's order.", "The gradient at Ni is less sure than the known error says. In our repeats of gradients over 0.3 × 10²¹ V/m² that passed our other checks, our DFT code's and VASP's sizes differed by over a quarter at 17 of 48 sites of Ni and 12 of 44 of Ir, against 4% of all others.", "The gradients are those of the magnetic state, whose order, uneven filling of the orbitals or slight distortion can give a site a gradient or an asymmetry that the structure's symmetry forbids. Where it makes a site's atoms differ, the largest is given. An NQR line leaves out the hyperfine field of that order, which would split it."], "caution": "Some of these results are doubtful; see the notes after them.", "structure": {"cell": {"a": 4.299, "c": 9.954}, "sites": [["La", "2g", 0, 0.5, 0.2516], ["Ni", "1a", 0, 0, 0], ["Rh", "1b", 0.5, 0.5, 0], ["Rh", "2g", 0, 0.5, 0.6269], ["Ge", "1c", 0.5, 0.5, 0.5], ["Ge", "1d", 0, 0, 0.5], ["Ge", "2g", 0, 0.5, 0.876]], "relaxed_in": "r²SCAN", "starting_structure": "a calculated one from the Alexandria database"}, "values": {"sites": {"La": {"Vzz_1e21_V_per_m2": 4.89, "asymmetry": 0.29, "Vzz_axis": "along c", "isotope": "139La", "quadrupole_coupling_size_MHz": 24.4, "highest_NQR_line_MHz": 5.18}, "Ni": {"Vzz_1e21_V_per_m2": -3.25, "asymmetry": 0.0, "isotope": "61Ni", "quadrupole_coupling_size_MHz": 12.7, "highest_NQR_line_MHz": 6.36}, "Rh1": {"Vzz_1e21_V_per_m2": 0.71, "asymmetry": 0.0}, "Rh2": {"Vzz_1e21_V_per_m2": -1.96, "asymmetry": 0.47}, "Ge1": {"Vzz_1e21_V_per_m2": -7.37, "asymmetry": 0.0, "isotope": "73Ge", "quadrupole_coupling_size_MHz": 34.9, "highest_NQR_line_MHz": 5.82}, "Ge2": {"Vzz_1e21_V_per_m2": -7.41, "asymmetry": 0.0, "isotope": "73Ge", "quadrupole_coupling_size_MHz": 35.1, "highest_NQR_line_MHz": 5.86}, "Ge3": {"Vzz_1e21_V_per_m2": 2.12, "asymmetry": 0.89, "isotope": "73Ge", "quadrupole_coupling_size_MHz": 10.1, "highest_NQR_line_MHz": 1.56}}}, "ground_state": {"method": "r²SCAN", "program": "our DFT code", "energy_above_hull_meV_per_atom": 71, "magnetic_order": "antiferromagnetic", "kind_of_order_is_decided_in_this_method": false}, "notes_on_the_results": {"notes": ["At Ni, Rh1, Rh2, Ge1, Ge2 and Ge3, a coarser mesh of k-points may change the gradient by up to a quarter, or by 0.04 × 10²¹ V/m² where it is small.", "Where the asymmetry is near 1, Vzz's sign and axis say little.", "The remaining notes are on the crystal's structure and ground state.", "The magnetic order is undecided, since the lowest states are too close to rank with confidence. DFT often gives a metal weak moments that the real one lacks, so this one's may not be real."]}, "run_times": {"this_property": ["Our DFT code, r²SCAN single point with electric field gradients, 2 runs (20 atoms, spin-polarised): 62 s (256 k-points) and 92 s (512 k-points) on 16 vCPUs (AMD EPYC)."]}}